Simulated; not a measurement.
{"formula": "TlCeMgS3", "space_group": "Pnma", "property": "magnetic ground state among collinear orders", "method": {"name": "r²SCAN+rVV10", "program": "dft", "known_error": "On compounds of Ce, Yb and the actinides in our tests, it told rightly whether a magnet has a net moment or is an antiferromagnet in 29 of 41, and gave moments to 30 of 43 that have no magnetic order. Its competing phases and elements may have used any of our builds. Put on one zero, their energies agreed within 0.13 meV per atom in nine of ten, but about one magnetic run in fifty ended in another state."}, "notes": ["The moments are spins alone, and a site's is that within a sphere whose radius is about 0.4 of its atom's shortest bond.", "The values with spin–orbit coupling rest on a further run, with no atom moved and the spins started along c. All the others leave it out. A small change in Ce's spin doesn't show that the coupling matters little.", "r²SCAN leaves the 4f electron of trivalent Ce at the Fermi level, which can make an insulator a metal. A partly filled 4f shell has several states in r²SCAN, and a calculation can end in one that is up to 0.1 eV per atom above the lowest.", "The moment on Ce is the spin alone, without the orbital moment, which opposes the spin and is usually larger."], "caution": "Some of these results are doubtful; see the notes after them.", "structure": {"cell": {"a": 11.53, "b": 4.288, "c": 11.975}, "sites": [["Tl", "4c", 0.1578, 0.25, 0.0115], ["Ce", "4c", 0.012, 0.25, 0.6698], ["Mg", "4c", 0.2498, 0.25, 0.298], ["S", "4c", 0.108, 0.25, 0.4451], ["S", "4c", 0.2788, 0.25, 0.7036], ["S", "4c", 0.456, 0.25, 0.3276]], "relaxed_in": "r²SCAN+rVV10", "starting_structure": "a calculated one from the Open Quantum Materials Database"}, "values": {"magnetic_order": "ferromagnetic", "kind_of_order_is_decided_in_this_method": false, "net_moment_μB_per_formula_unit": 1.0, "magnetisation_T": 0.079, "site_moments_μB": {"Ce": 0.99}, "with_spin_orbit": {"sizes_of_spin_moments_μB": {"Ce": 0.98}, "net_spin_moment_μB_per_formula_unit": 0.99}, "without_it_on_the_same_k_points": {"sizes_of_spin_moments_μB": {"Ce": 0.99}, "net_spin_moment_μB_per_formula_unit": 1.0}, "list_of_orders": [{"order": "spins opposed in all of the Ce–Ce pairs at 4.29 Å, half at 4.61 Å and none at 6.08 Å", "energy_meV_per_magnetic_atom": -0.8}, {"order": "spins opposed in all of the Ce–Ce pairs at 4.29 Å, half at 4.61 Å and all at 6.08 Å", "energy_meV_per_magnetic_atom": -0.8}, {"order": "spins opposed in all of the Ce–Ce pairs at 4.29 Å, half at 4.61 Å and half at 6.08 Å", "energy_meV_per_magnetic_atom": -0.6}, {"order": "spins opposed in none of the Ce–Ce pairs at 4.29 Å, none at 4.61 Å and all at 6.08 Å", "energy_meV_per_magnetic_atom": -0.1}, {"order": "parallel spins", "energy_meV_per_magnetic_atom": 0}]}, "ground_state": {"method": "r²SCAN+rVV10", "program": "dft", "energy_above_hull_meV_per_atom": 56}, "notes_on_the_results": {"notes": ["By their coarse meshes of k-points, the list's energies can be several meV off.", "The lowest orders that were compared lie within 1 meV per magnetic atom of each other, so in this method the crystal would order only below about 10 K, if at all, unless other pairs of spins couple more strongly.", "The magnetic order is undecided, since the lowest states are too close to rank with confidence. One of them has opposed spins and no net moment, and the values are for another. The pairs that S bridges at over 140° are Ce–S–Ce at 6.08 Å (158°).", "No state is clearly lower than this one, of those found from 12 collinear starts. The list's distances and energies, per Ce, are from rougher runs with fewer k-points, on the structure relaxed from parallel spins. With the full k-points, and relaxed only where that promised a gain, the best other state lies 0.4 meV per Ce lower. That is so slight that parallel spins are shown by convention. The gap depends on the order: in r²SCAN+rVV10 and on the same k-points, another state, with opposed spins and no net moment, has a gap that is 0.08 eV wider. The list leaves out further states, from −0.1 up.", "Beside the open 4f shell of trivalent Ce, the gap in r²SCAN+rVV10 usually opens at the 4f levels, and one of this size was typically a third of HSE06's in our tests."]}}